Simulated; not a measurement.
{"formula": "RhOF", "space_group": "P2_1", "property": "band gap and magnetic moments under pressure", "method": {"name": "r²SCAN, from cells of slightly less and more volume with the shape and atoms relaxed, at 0 K", "program": "dft", "known_error": "In our tests of r²SCAN on nine mostly stiff crystals without moments, the gap's dE/d ln V was on average 1.0 eV from the measured one and its dE/dP 7 meV per GPa, though a soft crystal's error per GPa can be many times that, and those tests say nothing of a magnet's slopes."}, "notes": ["The remaining notes are on the crystal's structure and ground state.", "r²SCAN can choose the wrong magnetic order, or give one to a crystal that really has none."], "caution": "Some of these results are doubtful; see the notes after them.", "structure": {"cell": {"a": 4.6, "b": 4.698, "c": 6.437, "beta": 93.01}, "sites": [["Rh", "2a", 0.2162, 0, 0.1266], ["Rh", "2a", 0.2793, 0.9336, 0.6228], ["O", "2a", 0.0666, 0.8007, 0.8737], ["O", "2a", 0.4441, 0.1196, 0.3724], ["F", "2a", 0.0215, 0.7553, 0.3945], ["F", "2a", 0.4955, 0.6407, 0.146]], "relaxed_in": "r²SCAN", "starting_structure": "a calculated one from the Open Quantum Materials Database"}, "values": {"gap_slope_with_pressure_meV_per_GPa": null, "gap_slope_with_log_volume_eV": null, "least_direct_gap_slope_with_log_volume_eV": null, "log_moment_slope_with_log_volume": 0.71, "hydrostatic_bulk_modulus_GPa": 139}, "ground_state": {"method": "r²SCAN", "program": "dft", "energy_above_hull_meV_per_atom": 96, "band_gap_eV": 0.33, "magnetic_order": "antiferromagnetic", "kind_of_order_is_decided_in_this_method": false}, "notes_on_the_results": {"notes": ["With 1% less and more volume (steps of 0.01 in ln V), and the shape and atoms relaxed, in the same magnetic order, the pressure changes by +1.40 and −1.37 GPa, which is a bulk modulus of 139 GPa. Each 1% of volume changes a by 0.67%, b by 0.15% and c by 0.19%, and the angles too.", "The r²SCAN gap changes by +10 meV when squeezed and by −26 meV when stretched. Those make no single slope. The squeezed side alone gives a dE/d ln V of −0.98 eV and the stretched side −2.62, and neither counts as a result.", "The least direct gap changes by +40 meV when squeezed and by −45 meV when stretched. Those make no single slope. The squeezed side alone gives a dE/d ln V of −4.00 eV and the stretched side −4.47, and neither counts as a result.", "The integral of the spin density's size, which is 0.28 μB per atom, changes by −0.70% when squeezed and by +0.72% when stretched, so d ln m/d ln V is 0.71.", "The remaining notes are on the crystal's structure and ground state.", "The crystal's relaxation began in space group P4_12_12 with 12 atoms in the primitive cell, and didn't keep that symmetry.", "Against the structure on which the magnetic orders were first compared, the lowest one's relaxation strains the crystal by up to 3.1% and shifts atoms by up to 0.27 Å.", "Without a U, the gap in r²SCAN of a compound with moments on an open d shell can be several times too narrow.", "The ground state leaves out spin–orbit coupling, which is strong on Rh, and can change or remove the moments, and with them the order and any gap."]}, "run_times": {"this_property": ["r²SCAN relaxation in a fixed cell, 9 runs (24 atoms, 140 k-points, spin-polarised): from 34 s (1 step) to 3.8 min (6 steps) on 16 vCPUs (Intel Xeon), summing to 15 min.", "r²SCAN single point with band energies, 3 runs (24 atoms, 140 k-points, spin-polarised): from 43 s (bands at 59 k-points) to 60 s (bands at 60 k-points) on 16 vCPUs, summing to 2.7 min.", "Together these used 4.8 vCPU-hours."]}}